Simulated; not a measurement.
{"formula": "Mg2Ru5GaSi2", "space_group": "P4/mbm", "property": "magnetocrystalline anisotropy and orbital moments", "method": {"name": "r²SCAN with spin–orbit coupling, in the projected form, by second variation, summed by tetrahedra, without the spins' canting", "program": "dft", "known_error": "On 20 ferromagnetic metals in our tests, given their measured structures and orders, it had the measured easy direction for 16 and the anisotropy constant within a factor of two for 10, but another order can reverse its sign. r²SCAN has no unique form for spins that can tilt. On 60 random magnets with small cells, in the DFT code but with smearing, older PAW data and coarser k-meshes, the spin–orbit part in its multicollinear form, which we trust less, differed from the projected form's by a median of 21%, and had the other sign for 6."}, "notes": ["The anisotropy is for 0 K, and includes the dipolar energy. We haven't tested the orbital moments against measurements.", "An element's sites are numbered as they come in the structure."], "caution": "The crystal's structure or ground state is in some doubt; see the notes after the results.", "structure": {"cell": {"a": 9.639, "c": 3.124}, "sites": [["Mg", "4g", 0.1693, 0.6693, 0], ["Ru", "2c", 0, 0.5, 0.5], ["Ru", "8j", 0.0715, 0.1979, 0.5], ["Ga", "2a", 0, 0, 0], ["Si", "4g", 0.3692, 0.8692, 0]], "relaxed_in": "r²SCAN", "starting_structure": "a calculated one from the Alexandria database"}, "values": {"anisotropy_constant_MJ_per_m3": 1.01, "anisotropy_energy_meV_per_magnetic_atom": 0.23, "easy_axis": "c", "direction_is_clear_of_the_k_point_error": true, "spin_magnetisation_T": 0.17, "orbital_moments_μB": {"spins along c": {"Ru1": 0.003, "Ru2": 0.058}, "spins along a": {"Ru1": 0.006, "Ru2": 0.041}}}, "ground_state": {"method": "r²SCAN", "program": "dft", "energy_above_hull_meV_per_atom": 53, "magnetic_order": "ferromagnetic", "kind_of_order_is_decided_in_this_method": false}, "notes_on_the_results": {"notes": ["Spin–orbit coupling is added to the collinear state by second variation. In r²SCAN the spin moments within atomic spheres are Ru1 0.05, Ru2 0.45 μB.", "The easy axis is c. Spins at right angles to it, along a, cost 0.229 meV per magnetic atom more, so K = 1.01 MJ/m³, to within about 0.18 from the k-points and how they are summed.", "In meV per magnetic atom, the energy along a less that along c is made of +0.147 from spin–orbit coupling in second variation with smearing, +0.082 from removing the smearing and +0.000 from the dipolar fields between the atoms (without a sample's shape). Half the change in each element's spin–orbit energy is Mg +0.000, Ru +0.155, Ga −0.003, Si +0.000. That splits what two elements cause together equally between them, and would add up to the first part if second order were exact. The shares leave out what removing the smearing adds, so they are at best a rough guide to which element causes the anisotropy.", "Orbital moments are means over a site's atoms, projected on orthogonalised (Löwdin) atomic orbitals, in second variation, and positive where parallel to the atom's spin.", "The anisotropy field 2|K|/M would be 15.0 T and the hardness 6.63, but no field, magnetic hardness or energy product is given as a value where μ₀M is under 0.2 T.", "The dipolar part is summed over the spin density of the run without spin–orbit coupling. It leaves out each atom's field on itself, taking an atom to be all the points that lie nearest to it.", "In its projected form, r²SCAN sees the spin density only along the direction that is being tested, so a tilt of the spins away from that direction has no exchange field. Symmetry lets the spins cant when they lie along some of these directions. The projected form leaves out the energy of that canting, which can exceed the whole anisotropy, and reverse its sign.", "The finest k-mesh has 4,374 points. The directions' energies are summed on it by tetrahedra, which have no smearing but converge more slowly with the k-mesh. The density, the spin and orbital moments and the elements' shares have a Gaussian smearing of 0.1 eV. The PAW data and the cutoff, of 495 eV, are the defaults of the DFT code.", "The remaining notes are on the crystal's structure and ground state.", "The magnetic order is undecided, since the lowest states are too close to rank with confidence. DFT often gives a metal weak moments that the real one lacks, so this one's may not be real.", "The ground state leaves out spin–orbit coupling, which is strong on Ru, and can change or remove the moments, and with them the order and any gap."]}, "run_times": {"this_property": ["r²SCAN single point (20 atoms, 162 k-points, spin-polarised): 40 s on 8 vCPUs (Intel Xeon).", "NumPy and SciPy, dipolar sum over the spin density: 8 s on 8 vCPUs (Intel Xeon).", "r²SCAN single point with force-theorem magnetic anisotropy, continued from the converged state, 2 runs (20 atoms, 162 k-points, spin-polarised): 3.8 min (1,296-point k-mesh for the non-self-consistent bands) and 7.3 min (4,374-point k-mesh for the non-self-consistent bands) on 8 vCPUs (Intel Xeon).", "Together these used 95 vCPU-minutes."]}}